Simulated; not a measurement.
{"formula": "LaSc3(BO3)4", "space_group": "C2/c", "property": "surface energy and band edges", "of": {"face": "(1 0 -2)", "termination": "half a plane of B4O12, with LaSc3 at 1.33 Å beneath it as cut"}, "method": {"name": "r²SCAN on a slab, with HSE06 for the band edges that are marked so", "program": "dft", "known_error": "In our tests on ten faces, ionisation energies were on average 0.4 eV off in HSE06 and 0.8 in r²SCAN, and up to 1.1 and 1.7 too low (MgO), and seven faces' affinities 0.3 and 0.4 eV off on average, and up to 0.9 and 1.2; the surface energy is untested."}, "notes": ["The band edges are the crystal's own, and leave out the face's states in the gap.", "The cut leaves half of one plane on each side, and a face that ends in a whole plane can have very different values.", "The cut breaks 12.0 Sc–O (2.04 to 2.14 Å) and 2.4 La–O (2.46 Å) bonds per nm², for the two new faces together.", "The slab is bare and stoichiometric. A learned potential (PET-OMat) chose its cut and starting positions, from which r²SCAN relaxed it, with its middle held. A reconstruction may have been missed.", "The remaining notes are on the crystal's structure and ground state.", "The gap in r²SCAN is typically 20 to 30% too narrow, by our tests."], "caution": "Some of these results are doubtful; see the notes after them.", "values": {"surface_energy_J_per_m2": 1.34, "ionisation_energy_eV": 7.59, "electron_affinity_eV": 2.6, "ionisation_energy_hse06_eV": 8.47, "electron_affinity_hse06_eV": 2.03, "gap_at_face_eV": 3.84, "filled_surface_states_above_valence_top_eV": 0.77, "empty_surface_states_below_conduction_bottom_eV": 0.37, "tensile_surface_stress_averaged_over_directions_N_per_m": 0.6, "outer_atoms_move_out_from_slab_middle_A": {"O": {"least": -0.63, "greatest": 0.11}, "B": {"least": -0.24, "greatest": -0.01}}}, "structure": {"cell": {"a": 7.732, "b": 9.886, "c": 12.071, "beta": 105.33}, "sites": [["La", "4e", 0, 0.0372, 0.25], ["Sc", "4e", 0, 0.575, 0.25], ["Sc", "8f", 0.0487, 0.2509, 0.5258], ["B", "8f", 0.2014, 0.3056, 0.2258], ["B", "8f", 0.246, 0.025, 0.0002], ["O", "8f", 0.0684, 0.24, 0.1468], ["O", "8f", 0.0994, 0.0922, 0.9334], ["O", "8f", 0.11, 0.4062, 0.9313], ["O", "8f", 0.1634, 0.2716, 0.7061], ["O", "8f", 0.2025, 0.4428, 0.2417], ["O", "8f", 0.245, 0.1145, 0.4934]], "relaxed_in": "r²SCAN", "starting_structure": "a measured one from the Crystallography Open Database", "slab": {"atoms": 240, "thickness_A": 16.0, "surface_cell": {"a": 9.89, "b": 16.92, "gamma": 90.0}}}, "ground_state": {"method": "r²SCAN", "program": "dft", "energy_above_hull_meV_per_atom": 0, "magnetic_order": "none"}, "notes_on_the_results": {"notes": ["Relaxing moves O atoms by up to 1.2 Å, so the values are of a face that has rearranged, and may no longer end as it was cut."]}, "run_times": {"this_property": ["The learned potential PET-OMat, first guess at the structure, which DFT may not use (40 atoms): 9 s on 4 vCPUs (Intel Xeon).", "The learned potential PET-OMat, screening and relaxations of candidate slabs, 4 runs: from 8 s (at most 128 atoms) to 18 min (at most 128 atoms, 13 faces) on 16 vCPUs (AMD EPYC), summing to 27 min.", "r²SCAN relaxation in a fixed cell, 8 runs (cell with vacuum): from 22 s (40 atoms, 9 k-points, 6 steps) to 1.7 min (240 atoms, 2 k-points, 8 steps) on 16 vCPUs (AMD EPYC), summing to 7.3 min.", "r²SCAN single point, 15 runs: from 12 s (80 atoms, 2 k-points, cell with vacuum) to 2.5 min (240 atoms, 6 k-points, cell with vacuum) on 16 vCPUs (AMD EPYC), summing to 9.7 min.", "r²SCAN single point (40 atoms, 4 k-points, cell with vacuum): 17 s on 4 vCPUs (AMD EPYC).", "r²SCAN single point with band energies, 4 runs (cell with vacuum): from 64 s (80 atoms, 16 k-points, bands at 20 k-points) to 5.9 min (240 atoms, 6 k-points, bands at 12 k-points) on 16 vCPUs (AMD EPYC), summing to 11 min.", "r²SCAN single point with band energies, 2 runs (40 atoms, bands at 1 k-point): 13 s (12 k-points) and 14 s (18 k-points) on 4 vCPUs (AMD EPYC).", "HSE06 single point with band energies (40 atoms, 12 k-points, bands at 1 k-point): 19 s on 16 vCPUs (AMD EPYC).", "HSE06 single point, 4 runs (cell with vacuum): from 24 s (40 atoms, 4 k-points) to 3.9 min (160 atoms, 2 k-points) on 16 vCPUs (AMD EPYC), summing to 5.8 min.", "Together these used 16 vCPU-hours.", "These runs were for 4 cuts of its faces together."]}}